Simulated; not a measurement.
{"formula": "HgReO4", "space_group": "P2_1/c", "property": "Bader charges", "method": {"name": "r²SCAN+rVV10, with Bader's analysis of the density", "program": "our DFT code", "known_error": "In our tests on over 100 crystals, our DFT code's and VASP's mean charges of an element differed by 0.01 e in the median, and by about 0.3 e at most, in perchlorates, where our DFT code's match a calculation with all the electrons."}, "notes": ["Sites are numbered by element in the order of the structure's list, and are given only where an element's atoms differ by 0.05 e or more.", "A Bader charge is not an oxidation state: in a salt it's usually smaller, and in an alloy it also counts how the atoms share the space.", "Our own script averages the atoms' charges, and gives any maximum of the density on a bond between two like atoms of a non-metal or metalloid to those atoms.", "The values leave out spin–orbit coupling.", "The remaining notes are on the crystal's structure and ground state.", "The gap in r²SCAN+rVV10 is typically 20 to 30% too narrow, by our tests."], "values": {"mean_charges_e": {"Hg": 0.75, "Re": 2.94, "O": -0.92}, "charges_of_unlike_sites_e": {"O1": -0.91, "O2": -0.93, "O3": -0.95, "O4": -0.9}, "mean_basin_volumes_Å3": {"Hg": 23.0, "Re": 11.6, "O": 15.9}}, "structure": {"cell": {"a": 5.577, "b": 4.962, "c": 14.987, "beta": 108.65}, "sites": [["Hg", "4e", 0.1059, 0.1732, 0.0623], ["Re", "4e", 0.3595, 0.1482, 0.3438], ["O", "4e", 0.1662, 0.0702, 0.2318], ["O", "4e", 0.2319, 0.0198, 0.4259], ["O", "4e", 0.3369, 0.5196, 0.1388], ["O", "4e", 0.3884, 0.0083, 0.8591]], "relaxed_in": "r²SCAN+rVV10", "starting_structure": "a calculated one from the Materials Project"}, "ground_state": {"method": "r²SCAN+rVV10", "program": "our DFT code", "energy_above_hull_meV_per_atom": 0, "magnetic_order": "none"}, "run_times": {"this_property": ["Our DFT code, r²SCAN+rVV10 single point with Bader charges (24 atoms, 100 k-points): 22 s on 16 vCPUs (AMD EPYC)."]}}